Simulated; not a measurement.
{"material": "amorphous SiO₂/largely crystalline HfO₂ with an oxide layer of 75% Ac and 25% Sr", "family": "dipole layers between amorphous silica and largely crystalline hafnia", "design": {"dopant": "Ac", "codopant": "Sr", "share": 25}, "added_cations_1e14_per_cm2": {"Ac": 5.44, "Sr": 1.81}, "method": "Learned potentials made this structure. NEP89 quenched the two films, and PET-MAD relaxed them, and then, with every mass set to 25 u, melted the middle of the stack at 5000 K, held it at 3200 K for 4.5 ps, cooled it to 1400 K in 9 ps and then to 100 K, and relaxed it. r²SCAN at 500 eV (PAW, Γ point, dipole correction) then relaxed it for up to 12 steps, towards 0.12 eV/Å. Atoms tagged 0 stayed where the potentials put them, and those tagged 2 moved as one body. The undoped stacks' and crystalline oxides' values were calculated beforehand in the DFT code, with the same PAW files. A threshold shift is the vacuum step of a blank, which is the same stack with a layer of HfO₂, less this stack's.", "check_against_measurements": "This method missed its check: for six elements, differences between mean shifts were 0.32 V off, where 0.25 was allowed and predicting no change gives 0.44. That supports a large change's direction, and not its size. The other quantities are unchecked. No measured shift was compared for Ac. Measured with Sr alone, in other stacks: the most negative of five caps of unknown dose (Kirsch et al., Applied Physics Letters, 2008), whose shifts were 0.25 to 0.6 V in size (Sivasubramani et al., VLSI Symposium 2007).", "limits": "There is no silicon channel, gate metal or fixed charge, and the layer was put at the interface by hand. The potentials have no explicit long-range electrostatics. PET-MAD's energies favour large dipoles more than r²SCAN's do, so it probably exaggerates differences between layers. The slab's free faces can set its gap. The melt's height is fixed by an assumed volume for each oxide, which the added thickness mostly repeats.", "note": "This is one small glass. Its step scatters from glass to glass by 0.6 to 1.2 V, depending on the layer, so only the mean of many is a prediction. A state's shares are as the DFT code divides it among the atoms, and another division would give other shares.", "zero_of_the_shifts": "The blank only adds HfO₂ to HfO₂, which should shift nothing, yet its vacuum step lies 0.26 ± 0.05 V from that of the stack with no layer, for an unknown cause. So the zero of these shifts is unsure by about that much, and those from the blank were mostly more negative than the measured ones.", "threshold_shift_of_all_cells_V": {"mean": -0.721, "standard_error": 0.079, "cells": 128, "mean_from_the_stack_with_no_layer": -0.456}, "r2SCAN": {"vacuum_step_hafnia_less_silica_eV": -0.472, "slab_gap_eV": 4.088, "highest_filled_state_shares": {"Si": 0.0, "O": 0.94, "Hf": 0.03, "Sr": 0.0, "Ac": 0.03}, "lowest_empty_state_shares": {"Si": 0.01, "O": 0.41, "Hf": 0.58, "Sr": 0.0, "Ac": 0.01}, "threshold_shift_V": -0.933, "largest_force_left_eV_per_angstrom": 0.102, "dopants": {"Ac": {"effective_coordination_number": 5.31, "oxygen_bond_angstrom": 2.495, "share_of_its_oxygens_on_Si": 0.35, "share_of_its_oxygens_on_Hf": 0.62}, "Sr": {"effective_coordination_number": 5.48, "oxygen_bond_angstrom": 2.57, "share_of_its_oxygens_on_Si": 0.36, "share_of_its_oxygens_on_Hf": 0.64}}, "Si_O_Si_bridges": 45, "oxygens_on_one_Si": 6, "O_O_bonds": 0}, "structure_from_the_learned_potentials": {"cell_angstrom": [10.5, 10.5, 29.0], "elements": "Si O Si O O Si Si O Si O O O O Si O Si O O O O Si O Si O O Si Si Si O O O O Si O O Si O O O Si O O O Si O Si O O O O O O O Si Si O O O O O O O Si Si Si O Si O O Si O O O Hf O O O Hf Hf O Hf O O O O O O O O O O Hf O O O Hf O O O Hf O O O O O Hf O O O Hf O Hf O Hf Hf O Hf O O O O O Hf Hf O Hf Hf O O O Hf O Hf Hf O O Hf O O O Hf O Hf Hf O Sr O O Sr Ac O Ac O O Ac Ac O O O Ac O O Ac", "tags": "0000110001101111111110100001111010101101010011010100110011100000000011001221112122121221222111111121221122212212212212111222111122122112212221111111111111111111111", "positions_angstrom": [[4.75, 7.036, 8.37], [2.42, 5.132, 5.624], [0.911, 1.338, 5.889], [9.968, 1.146, 5.12], [8.265, 0.445, 11.896], [7.356, 5.614, 9.037], [4.015, 5.354, 6.002], [6.361, 6.863, 8.58], [9.177, 10.267, 5.553], [10.421, 8.08, 9.786], [5.567, 0.245, 11.734], [8.077, 5.046, 7.722], [1.824, 3.361, 12.644], [4.322, 0.686, 10.792], [6.688, 4.319, 9.875], [0.407, 7.838, 11.338], [2.596, 4.237, 10.201], [10.496, 6.347, 11.764], [4.582, 0.662, 9.188], [2.201, 8.811, 8.949], [1.467, 4.691, 9.138], [4.184, 5.686, 7.61], [3.034, 8.51, 10.277], [8.884, 2.545, 7.835], [4.571, 6.675, 5.214], [6.017, 2.934, 5.977], [1.333, 4.062, 6.218], [6.803, 0.983, 12.484], [2.084, 7.776, 11.379], [8.747, 4.588, 12.176], [3.35, 9.895, 11.064], [9.097, 10.41, 7.193], [0.932, 2.134, 13.3], [2.568, 8.235, 5.233], [3.675, 2.077, 11.27], [8.727, 3.839, 6.861], [0.018, 8.909, 12.428], [6.862, 1.592, 9.56], [7.56, 3.459, 5.772], [9.529, 5.281, 10.988], [10.188, 4.301, 6.224], [8.809, 2.685, 10.617], [1.618, 2.688, 5.383], [0.97, 7.788, 8.586], [1.528, 6.275, 8.739], [9.433, 1.26, 11.05], [4.386, 8.223, 7.31], [0.197, 1.411, 12.022], [6.209, 0.022, 7.228], [9.812, 0.619, 9.607], [0.701, 8.116, 7.051], [10.209, 9.089, 5.032], [0.016, 4.517, 9.879], [3.088, 3.581, 11.605], [6.171, 10.5, 5.598], [0.667, 1.459, 7.488], [8.443, 6.164, 10.091], [6.634, 2.556, 12.004], [4.251, 7.492, 9.877], [5.818, 1.536, 5.137], [7.659, 10.104, 5.023], [1.819, 3.884, 7.739], [4.148, 8.184, 5.687], [5.887, 1.155, 8.338], [1.2, 8.951, 5.747], [4.926, 4.071, 5.584], [9.696, 1.158, 8.079], [5.078, 9.391, 5.097], [10.475, 2.81, 14.406], [7.219, 2.9, 10.498], [1.77, 10.483, 5.758], [5.759, 2.565, 7.547], [4.13, 6.509, 18.635], [4.349, 2.554, 23.553], [0.349, 9.558, 21.965], [7.669, 4.404, 16.186], [3.648, 4.23, 17.009], [5.683, 9.783, 19.87], [7.015, 7.804, 22.45], [5.617, 2.409, 15.332], [4.352, 6.053, 23.552], [3.206, 0.805, 23.975], [9.796, 0.598, 19.208], [5.648, 7.802, 23.922], [0.717, 6.15, 15.057], [0.351, 6.056, 21.964], [5.6, 9.557, 21.966], [9.4, 8.14, 19.158], [0.396, 4.304, 23.919], [8.125, 2.554, 22.161], [8.128, 6.054, 22.159], [5.809, 4.002, 16.371], [6.912, 9.075, 16.041], [1.448, 9.491, 17.982], [9.422, 3.136, 18.997], [5.713, 6.058, 19.789], [4.354, 1.035, 19.62], [1.664, 0.582, 20.317], [8.456, 4.304, 23.972], [2.823, 5.041, 18.57], [5.597, 2.555, 21.966], [3.208, 7.805, 23.974], [4.269, 4.326, 19.888], [1.402, 7.739, 20.386], [0.346, 2.553, 21.962], [9.601, 2.553, 23.549], [3.205, 4.305, 23.977], [6.285, 2.607, 18.081], [5.647, 4.303, 23.922], [9.604, 9.553, 23.553], [6.892, 1.09, 20.328], [9.6, 6.053, 23.55], [0.399, 0.805, 23.922], [6.306, 0.673, 16.025], [1.764, 4.304, 22.449], [2.878, 9.555, 22.162], [3.106, 0.206, 18.208], [5.6, 6.054, 21.965], [1.461, 4.169, 20.051], [6.548, 7.881, 20.32], [6.84, 4.387, 20.291], [8.458, 0.806, 23.977], [4.351, 9.554, 23.551], [7.014, 0.804, 22.451], [6.77, 6.585, 18.06], [0.475, 9.346, 19.778], [7.902, 8.198, 17.794], [4.39, 0.129, 16.628], [2.875, 2.555, 22.164], [2.878, 6.053, 22.162], [5.417, 2.725, 19.907], [5.648, 0.806, 23.924], [1.764, 0.804, 22.447], [0.791, 7.566, 16.435], [2.637, 7.927, 15.78], [8.126, 9.555, 22.168], [1.766, 7.804, 22.448], [4.22, 9.105, 18.812], [8.457, 7.802, 23.976], [0.398, 7.806, 23.92], [7.014, 4.304, 22.448], [9.179, 7.533, 16.444], [8.128, 1.561, 18.644], [0.661, 2.254, 19.638], [1.762, 1.89, 18.009], [0.234, 1.051, 16.228], [7.778, 6.938, 13.702], [1.861, 1.068, 14.066], [2.73, 4.727, 14.725], [9.142, 4.994, 14.535], [4.03, 4.566, 12.423], [2.364, 9.232, 13.741], [6.868, 0.472, 14.013], [4.567, 8.076, 13.792], [4.829, 7.73, 16.372], [5.692, 6.338, 12.84], [5.165, 5.52, 15.118], [1.146, 6.085, 17.938], [7.057, 10.001, 18.416], [8.687, 8.963, 14.181], [0.353, 9.27, 15.27], [8.206, 1.159, 16.68], [9.98, 5.739, 19.684]]}, "structure_after_r2SCAN": {"cell_angstrom": [10.5, 10.5, 29.0], "elements": "Si O Si O O Si Si O Si O O O O Si O Si O O O O Si O Si O O Si Si Si O O O O Si O O Si O O O Si O O O Si O Si O O O O O O O Si Si O O O O O O O Si Si Si O Si O O Si O O O Hf O O O Hf Hf O Hf O O O O O O O O O O Hf O O O Hf O O O Hf O O O O O Hf O O O Hf O Hf O Hf Hf O Hf O O O O O Hf Hf O Hf Hf O O O Hf O Hf Hf O O Hf O O O Hf O Hf Hf O Sr O O Sr Ac O Ac O O Ac Ac O O O Ac O O Ac", "tags": "0000110001101111111110100001111010101101010011010100110011100000000011001221112122121221222111111121221122212212212212111222111122122112212221111111111111111111111", "positions_angstrom": [[4.75, 7.036, 8.37], [2.42, 5.132, 5.624], [0.911, 1.338, 5.889], [9.968, 1.146, 5.12], [8.24, 0.531, 11.837], [7.359, 5.621, 9.032], [4.015, 5.354, 6.002], [6.361, 6.863, 8.58], [9.177, 10.267, 5.553], [10.399, 8.062, 9.751], [5.564, 0.287, 11.675], [8.077, 5.046, 7.722], [1.825, 3.521, 12.462], [4.308, 0.714, 10.748], [6.651, 4.34, 9.826], [0.397, 7.864, 11.311], [2.711, 4.324, 10.105], [10.474, 6.388, 11.771], [4.57, 0.664, 9.146], [2.194, 8.826, 8.923], [1.504, 4.722, 9.125], [4.184, 5.686, 7.61], [3.02, 8.531, 10.257], [8.884, 2.545, 7.835], [4.571, 6.675, 5.214], [6.017, 2.934, 5.977], [1.333, 4.062, 6.218], [6.775, 1.063, 12.435], [2.072, 7.768, 11.325], [8.747, 4.597, 12.157], [3.33, 9.93, 11.01], [9.097, 10.41, 7.193], [0.968, 2.345, 13.229], [2.568, 8.235, 5.233], [3.66, 2.109, 11.187], [8.727, 3.839, 6.861], [0.035, 9.018, 12.312], [6.873, 1.595, 9.533], [7.56, 3.459, 5.772], [9.542, 5.294, 10.987], [10.188, 4.301, 6.224], [8.797, 2.754, 10.529], [1.618, 2.688, 5.383], [0.97, 7.788, 8.586], [1.553, 6.288, 8.679], [9.424, 1.35, 11.031], [4.386, 8.223, 7.31], [0.151, 1.556, 12.031], [6.209, 0.022, 7.228], [9.827, 0.657, 9.613], [0.701, 8.116, 7.051], [10.209, 9.089, 5.032], [0.072, 4.553, 9.889], [3.154, 3.642, 11.512], [6.171, 10.5, 5.598], [0.667, 1.459, 7.488], [8.457, 6.157, 10.066], [6.595, 2.614, 11.93], [4.247, 7.516, 9.86], [5.818, 1.536, 5.137], [7.659, 10.104, 5.023], [1.819, 3.884, 7.739], [4.148, 8.184, 5.687], [5.887, 1.155, 8.338], [1.2, 8.951, 5.747], [4.926, 4.071, 5.584], [9.696, 1.158, 8.079], [5.078, 9.391, 5.097], [10.608, 3.101, 14.357], [7.202, 2.934, 10.449], [1.77, 10.483, 5.758], [5.759, 2.565, 7.547], [4.194, 6.855, 18.45], [4.436, 2.971, 23.373], [0.436, 9.974, 21.785], [7.726, 4.724, 16.062], [3.762, 4.545, 16.867], [5.758, 10.19, 19.692], [7.102, 8.221, 22.27], [5.779, 2.628, 15.179], [4.439, 6.47, 23.372], [3.293, 1.222, 23.795], [9.867, 1.024, 19.151], [5.735, 8.219, 23.742], [0.949, 6.553, 14.871], [0.438, 6.473, 21.784], [5.686, 9.973, 21.786], [9.476, 8.564, 18.973], [0.483, 4.721, 23.739], [8.212, 2.971, 21.981], [8.214, 6.471, 21.979], [5.894, 4.234, 16.19], [6.961, 9.312, 15.926], [1.457, 9.967, 17.834], [9.542, 3.551, 18.781], [5.778, 6.452, 19.612], [4.457, 1.439, 19.473], [1.772, 0.992, 20.154], [8.542, 4.721, 23.792], [2.915, 5.364, 18.412], [5.684, 2.972, 21.786], [3.294, 8.222, 23.794], [4.355, 4.693, 19.739], [1.484, 8.163, 20.212], [0.433, 2.97, 21.782], [9.688, 2.97, 23.369], [3.292, 4.722, 23.797], [6.372, 2.921, 17.903], [5.734, 4.72, 23.742], [9.69, 9.97, 23.373], [7.008, 1.497, 20.156], [9.687, 6.47, 23.37], [0.486, 1.222, 23.742], [6.408, 0.922, 16.006], [1.851, 4.721, 22.269], [2.964, 9.972, 21.982], [3.188, 0.567, 18.096], [5.686, 6.47, 21.785], [1.551, 4.573, 19.925], [6.63, 8.289, 20.137], [6.934, 4.79, 20.11], [8.544, 1.223, 23.797], [4.438, 9.971, 23.371], [7.101, 1.221, 22.271], [6.853, 6.935, 17.926], [0.53, 9.757, 19.613], [7.957, 8.541, 17.621], [4.494, 0.505, 16.57], [2.961, 2.972, 21.984], [2.965, 6.47, 21.982], [5.525, 3.11, 19.735], [5.734, 1.223, 23.744], [1.851, 1.22, 22.267], [0.869, 7.887, 16.31], [2.695, 8.477, 15.828], [8.213, 9.972, 21.989], [1.853, 8.221, 22.268], [4.232, 9.478, 18.771], [8.544, 8.218, 23.796], [0.485, 8.222, 23.741], [7.1, 4.721, 22.268], [9.248, 7.75, 16.337], [8.25, 1.982, 18.473], [0.756, 2.66, 19.477], [1.876, 2.332, 17.877], [0.361, 1.3, 16.137], [7.808, 7.127, 13.537], [1.936, 1.299, 13.964], [2.8, 4.861, 14.568], [9.278, 5.328, 14.457], [4.132, 4.574, 12.335], [2.351, 9.422, 13.636], [6.849, 0.603, 13.959], [4.489, 8.147, 13.638], [4.89, 7.9, 16.118], [5.736, 6.441, 12.667], [5.197, 5.674, 14.904], [1.24, 6.395, 17.769], [7.076, 10.411, 18.185], [8.698, 9.186, 14.058], [0.326, 9.558, 15.151], [8.367, 1.452, 16.553], [10.048, 6.139, 19.507]]}, "run_times": ["melt and quench of 2 cells with the learned potential PET-MAD, 64 runs (163 atoms): 2,123 to 6,211 s each on 4 vCPUs (AMD EPYC, Intel Xeon).", "r²SCAN relaxation, 128 runs (163 atoms): 343 to 2,501 s each on 16 vCPUs (AMD EPYC, Intel Xeon).", "HSE06 single point, 4 runs (163 atoms): 776 to 2,224 s each on 16 vCPUs (AMD EPYC, Intel Xeon)."]}